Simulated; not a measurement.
{"formula": "Y2ScSe4", "space_group": "Imma", "property": "band gap", "method": {"name": "HSE06, without phonons or spin–orbit coupling", "program": "dft", "known_error": "In our tests HSE06 closed several narrow gaps, of up to 0.3 eV, and an optical one of 0.75 eV. A zero can also be false where the real crystal has a lower symmetry."}, "notes": ["The calculation keeps the crystal's symmetry, so it could miss a gap that needs orbitals or charges to order, or atoms to pair."], "structure": {"cell": {"a": 7.921, "b": 7.986, "c": 11.057}, "sites": [["Y", "4a", 0, 0, 0], ["Y", "4c", 0.25, 0.25, 0.25], ["Sc", "4d", 0.25, 0.25, 0.75], ["Se", "8h", 0, 0.0095, 0.7416], ["Se", "8i", 0.2458, 0.25, 0.5054]], "relaxed_in": "r²SCAN+rVV10", "starting_structure": "a calculated one from the Alexandria database"}, "values": {"band_gap_eV": 0.0}, "ground_state": {"method": "r²SCAN+rVV10", "program": "dft", "energy_above_hull_meV_per_atom": 21, "band_gap_eV": 0.0, "magnetic_order": "none"}, "run_times": {"this_property": ["HSE06 single point with band energies (14 atoms, 48 k-points, bands at 5 k-points): 40 s on 16 vCPUs (AMD EPYC)."]}}